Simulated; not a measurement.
{"formula": "ScFeZn4", "space_group": "F-43m", "property": "electric field gradients and quadrupole couplings", "method": {"name": "r²SCAN", "program": "dft", "known_error": "In our tests on 74 crystals, none a known magnet or with a U, 83 quadrupole couplings lay typically 10% from the measured ones, but small ones can be far off, and in four salts with nearly degenerate d orbitals Fe's Mössbauer splittings were mostly 1.6 to 3 times too large."}, "notes": ["The gradients are for atoms at rest. Vzz is the tensor's principal value of largest size. A coupling is the size of eQVzz/h, for the isotope's tabulated quadrupole moment Q (Stone, IAEA, INDC(NDS)-0833, 2021).", "The remaining notes are on the crystal's structure and ground state.", "r²SCAN puts the magnetic metals Cr, Fe and Co too low in energy beside many of their compounds, so one that has been made can seem unstable, most of all where that element is among its competing phases.", "r²SCAN can give a metal moments that are too large, or that the real one lacks, and can choose the wrong order."], "caution": "Some of these results are doubtful; see the notes after them.", "structure": {"cell": {"a": 7.074}, "sites": [["Sc", "4a", 0, 0, 0], ["Fe", "4c", 0.25, 0.25, 0.25], ["Zn", "16e", 0.6245, 0.6245, 0.6245]], "relaxed_in": "r²SCAN", "starting_structure": "a calculated one from the Alexandria database"}, "values": {"sites": {"Sc": {"Vzz_1e21_V_per_m2": 0.57, "asymmetry": 0.0, "isotope": "45Sc", "quadrupole_coupling_size_MHz": 3.04, "highest_NQR_line_MHz": 0.652}, "Fe": {"Vzz_1e21_V_per_m2": 3.39, "asymmetry": 0.0}, "Zn": {"Vzz_1e21_V_per_m2": -0.49, "asymmetry": 0.6, "Vzz_axis": "at 35° to its shortest bond (to Zn)", "isotope": "67Zn", "quadrupole_coupling_size_MHz": 1.46, "highest_NQR_line_MHz": 0.412}}}, "ground_state": {"method": "r²SCAN", "program": "dft", "energy_above_hull_meV_per_atom": 102, "magnetic_order": "antiferromagnetic", "kind_of_order_is_decided_in_this_method": false}, "notes_on_the_results": {"notes": ["At Zn, a coarser mesh of k-points changes the gradient by 6%.", "At Sc and Fe, a coarser mesh of k-points may change the gradient by up to a quarter, or by 0.04 × 10²¹ V/m² where it is small.", "The gradients are those of the magnetic state, whose order, uneven filling of the orbitals or slight distortion can give a site a gradient or an asymmetry that the structure's symmetry forbids. Where it makes a site's atoms differ, the largest is given. Vzz runs from −0.49 to +0.27 at Zn. An NQR line leaves out the hyperfine field of that order, which would split it.", "The remaining notes are on the crystal's structure and ground state.", "The magnetic order is undecided, since the lowest states are too close to rank with confidence."]}, "run_times": {"this_property": ["r²SCAN single point with electric field gradients, 2 runs (12 atoms, spin-polarised): 22 s (500 k-points) and 1.8 min (1,323 k-points) on 16 vCPUs (Intel Xeon)."]}}